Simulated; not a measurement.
{"material": "amorphous SiO₂/largely crystalline HfO₂ with an oxide layer of 50% Hg and 50% Sc", "family": "dipole layers between amorphous silica and largely crystalline hafnia", "design": {"dopant": "Sc", "codopant": "Hg", "share": 50}, "added_cations_1e14_per_cm2": {"Hg": 3.63, "Sc": 3.63}, "method": "Learned potentials made this structure. NEP89 quenched the two films, and PET-MAD relaxed them, and then, with every mass set to 25 u, melted the middle of the stack at 5000 K, held it at 3200 K for 4.5 ps, cooled it to 1400 K in 9 ps and then to 100 K, and relaxed it. r²SCAN at 500 eV (PAW, Γ point, dipole correction) then relaxed it for up to 12 steps, towards 0.12 eV/Å. Atoms tagged 0 stayed where the potentials put them, and those tagged 2 moved as one body. The undoped stacks' and crystalline oxides' values were calculated beforehand in the DFT code, with the same PAW files. A threshold shift is the vacuum step of a blank, which is the same stack with a layer of HfO₂, less this stack's.", "check_against_measurements": "This method missed its check: for six elements, differences between mean shifts were 0.32 V off, where 0.25 was allowed and predicting no change gives 0.44. That supports a large change's direction, and not its size. The other quantities are unchecked. No measured shift was compared for Hg. Measured with Sc alone, in other stacks: −0.05 V for a whole film of its oxide, with fixed charge taken out (Adachi et al., ECS Transactions 11(4), 157, 2007).", "limits": "There is no silicon channel, gate metal or fixed charge, and the layer was put at the interface by hand. The potentials have no explicit long-range electrostatics. PET-MAD's energies favour large dipoles more than r²SCAN's do, so it probably exaggerates differences between layers. The slab's free faces can set its gap. The melt's height is fixed by an assumed volume for each oxide, which the added thickness mostly repeats.", "note": "This is one small glass. Its step scatters from glass to glass by 0.6 to 1.2 V, depending on the layer, so only the mean of many is a prediction. A state's shares are as the DFT code divides it among the atoms, and another division would give other shares.", "zero_of_the_shifts": "The blank only adds HfO₂ to HfO₂, which should shift nothing, yet its vacuum step lies 0.26 ± 0.05 V from that of the stack with no layer, for an unknown cause. So the zero of these shifts is unsure by about that much, and those from the blank were mostly more negative than the measured ones.", "r2SCAN": {"vacuum_step_hafnia_less_silica_eV": -0.871, "slab_gap_eV": 1.187, "highest_filled_state_shares": {"Si": 0.0, "O": 0.95, "Hf": 0.05, "Sc": 0.0, "Hg": 0.0}, "lowest_empty_state_shares": {"Si": 0.01, "O": 0.45, "Hf": 0.01, "Sc": 0.02, "Hg": 0.51}, "threshold_shift_V": -0.745, "largest_force_left_eV_per_angstrom": 1.244, "dopants": {"Hg": {"effective_coordination_number": 2.26, "oxygen_bond_angstrom": 2.072, "share_of_its_oxygens_on_Si": 0.5, "share_of_its_oxygens_on_Hf": 0.62}, "Sc": {"effective_coordination_number": 5.2, "oxygen_bond_angstrom": 2.089, "share_of_its_oxygens_on_Si": 0.21, "share_of_its_oxygens_on_Hf": 0.84}}, "Si_O_Si_bridges": 44, "oxygens_on_one_Si": 8, "O_O_bonds": 0}, "structure_from_the_learned_potentials": {"cell_angstrom": [10.5, 10.5, 29.0], "elements": "Si O Si O O O O O O Si O O O O Si Si O Si O Si O O O O Si O Si Si O O Si O O Si Si Si O O O Si O Si O O O Si Si Si Si O O O O O O O O O O O Si Si O O Si O O Si O O O O Hf O O O O O O O O O O O Hf Hf Hf O Hf O O O O O Hf Hf O O Hf O Hf O O O Hf O O O O Hf Hf O O Hf O O O O Hf Hf O O Hf Hf O O Hf O O Hf O O O Hf Hf O O O Hf O Hf O Hf O Sc Hg O Sc Hg O O O O O O Hg Hg O Sc Sc O O", "tags": "111010101100101011100001100001100000100110101101111001101110001000011100111121222112111212221112212122221211222122212111211211122111122112212222111111111111111111", "positions_angstrom": [[6.362, 9.578, 10.862], [8.841, 1.754, 11.855], [4.398, 9.868, 14.727], [9.895, 1.526, 6.216], [6.312, 2.433, 12.25], [2.95, 8.216, 5.494], [1.11, 7.072, 11.986], [3.954, 6.67, 8.919], [0.909, 1.156, 12.517], [10.04, 0.671, 11.745], [7.539, 0.433, 5.447], [5.524, 9.154, 5.419], [3.635, 1.72, 12.285], [8.316, 4.594, 7.859], [8.465, 8.557, 12.755], [4.426, 3.384, 8.742], [1.851, 2.482, 10.505], [6.966, 5.309, 8.56], [2.024, 3.582, 13.014], [0.412, 2.685, 6.759], [1.203, 8.597, 7.405], [1.874, 0.763, 8.383], [1.94, 2.366, 6.342], [7.325, 5.558, 10.111], [8.418, 5.631, 11.307], [10.326, 4.081, 6.194], [7.068, 9.426, 5.889], [8.041, 10.284, 8.489], [0.317, 2.795, 8.388], [6.346, 6.76, 8.016], [2.083, 2.251, 12.117], [9.375, 7.399, 7.439], [2.1, 6.208, 6.988], [9.219, 7.242, 5.822], [4.06, 9.236, 6.148], [2.875, 1.327, 7.193], [7.758, 0.673, 16.178], [3.12, 4.274, 8.413], [8.546, 5.795, 5.497], [7.867, 2.769, 12.651], [6.989, 9.14, 12.279], [1.636, 7.568, 6.215], [8.4, 7.071, 12.037], [5.764, 4.244, 8.388], [8.12, 4.351, 12.264], [5.027, 1.821, 11.456], [8.265, 1.59, 6.324], [5.122, 7.737, 8.606], [0.525, 6.683, 10.55], [4.698, 2.864, 10.249], [7.654, 10.081, 10.002], [0.289, 7.352, 5.289], [3.415, 0.221, 6.15], [9.901, 5.525, 10.698], [5.615, 8.417, 10.0], [9.588, 9.929, 8.153], [8.196, 2.619, 14.203], [5.35, 0.322, 10.957], [9.574, 9.674, 12.18], [7.849, 1.303, 7.903], [10.303, 8.498, 8.203], [2.657, 5.803, 8.463], [1.58, 5.952, 9.597], [7.112, 9.356, 7.521], [8.732, 4.411, 6.316], [4.313, 8.902, 7.7], [8.168, 8.371, 5.288], [0.983, 1.7, 9.388], [10.457, 0.733, 10.171], [10.486, 7.997, 9.727], [4.19, 2.051, 7.839], [7.878, 3.098, 5.823], [3.996, 10.134, 18.211], [9.434, 3.757, 16.88], [0.552, 5.987, 19.916], [5.099, 8.402, 18.211], [0.639, 4.314, 23.711], [7.626, 3.176, 19.129], [4.14, 4.314, 23.712], [0.64, 9.563, 23.712], [9.392, 1.904, 21.702], [4.366, 0.532, 19.996], [0.387, 6.497, 16.181], [7.64, 9.562, 23.711], [7.84, 10.042, 17.916], [3.828, 4.273, 17.349], [5.998, 7.128, 19.582], [4.141, 9.562, 23.712], [2.257, 7.125, 19.598], [5.891, 9.88, 21.892], [5.889, 1.906, 21.702], [9.391, 9.879, 21.891], [7.348, 8.529, 16.71], [5.901, 0.69, 17.922], [0.487, 4.841, 17.925], [2.389, 8.412, 23.282], [4.137, 7.122, 23.649], [2.197, 0.726, 17.908], [9.391, 3.163, 23.284], [0.143, 3.496, 19.29], [4.141, 5.747, 22.182], [7.642, 4.313, 23.712], [7.643, 7.121, 23.652], [4.142, 1.872, 23.659], [9.305, 7.382, 19.558], [2.39, 4.631, 21.893], [9.178, 6.083, 17.979], [0.545, 8.468, 19.929], [9.391, 4.627, 21.889], [5.891, 3.162, 23.285], [9.391, 8.411, 23.283], [6.709, 3.348, 16.432], [0.64, 7.121, 23.656], [4.142, 0.5, 22.186], [2.385, 7.158, 21.698], [4.129, 6.404, 20.12], [0.641, 1.872, 23.658], [3.948, 0.084, 16.185], [7.609, 4.622, 17.618], [9.185, 2.038, 15.88], [2.392, 1.91, 21.704], [4.704, 3.319, 18.842], [9.392, 2.081, 19.621], [2.39, 3.164, 23.286], [7.668, 0.712, 19.983], [9.646, 8.827, 17.806], [0.697, 9.991, 18.584], [5.892, 4.63, 21.894], [5.891, 7.155, 21.7], [5.912, 1.948, 19.567], [7.589, 8.516, 19.461], [0.397, 0.672, 20.118], [7.675, 6.013, 20.114], [7.642, 0.497, 22.184], [0.64, 5.749, 22.182], [7.47, 6.027, 15.828], [4.088, 2.784, 15.986], [7.64, 1.871, 23.654], [0.642, 0.5, 22.185], [5.969, 5.826, 18.02], [7.643, 5.746, 22.182], [9.394, 7.155, 21.7], [5.89, 8.412, 23.282], [2.392, 9.883, 21.895], [5.776, 7.33, 16.429], [2.08, 8.529, 12.875], [2.42, 5.696, 18.18], [2.266, 1.736, 16.193], [2.321, 6.53, 15.679], [3.027, 9.937, 13.836], [4.227, 5.829, 16.008], [8.829, 8.312, 14.278], [0.464, 1.428, 15.465], [9.547, 0.915, 17.944], [5.511, 0.441, 14.283], [6.239, 4.956, 14.407], [3.946, 4.267, 13.481], [1.901, 3.603, 16.985], [5.837, 1.546, 15.92], [8.994, 7.446, 16.057], [2.472, 8.757, 18.405], [4.824, 8.344, 15.009]]}, "structure_after_r2SCAN": {"cell_angstrom": [10.5, 10.5, 29.0], "elements": "Si O Si O O O O O O Si O O O O Si Si O Si O Si O O O O Si O Si Si O O Si O O Si Si Si O O O Si O Si O O O Si Si Si Si O O O O O O O O O O O Si Si O O Si O O Si O O O O Hf O O O O O O O O O O O Hf Hf Hf O Hf O O O O O Hf Hf O O Hf O Hf O O O Hf O O O O Hf Hf O O Hf O O O O Hf Hf O O Hf Hf O O Hf O O Hf O O O Hf Hf O O O Hf O Hf O Hf O Sc Hg O Sc Hg O O O O O O Hg Hg O Sc Sc O O", "tags": "111010101100101011100001100001100000100110101101111001101110001000011100111121222112111212221112212122221211222122212111211211122111122112212222111111111111111111", "positions_angstrom": [[6.263, 9.656, 10.831], [8.612, 1.81, 11.962], [3.597, 10.031, 14.848], [9.895, 1.526, 6.216], [6.062, 2.572, 12.36], [2.95, 8.216, 5.494], [1.075, 6.991, 11.974], [3.954, 6.67, 8.919], [0.688, 1.341, 12.53], [9.857, 0.77, 11.769], [7.539, 0.433, 5.447], [5.524, 9.154, 5.419], [3.468, 1.83, 12.346], [8.316, 4.594, 7.859], [8.286, 8.633, 12.783], [4.426, 3.384, 8.742], [1.804, 2.456, 10.475], [6.953, 5.326, 8.532], [1.742, 3.752, 12.83], [0.412, 2.685, 6.759], [1.203, 8.597, 7.405], [1.874, 0.763, 8.383], [1.94, 2.366, 6.342], [7.274, 5.659, 10.083], [8.33, 5.718, 11.302], [10.326, 4.081, 6.194], [7.068, 9.426, 5.889], [8.041, 10.284, 8.489], [0.317, 2.795, 8.388], [6.328, 6.769, 7.966], [1.932, 2.324, 12.089], [9.375, 7.399, 7.439], [2.1, 6.208, 6.988], [9.219, 7.242, 5.822], [4.06, 9.236, 6.148], [2.875, 1.327, 7.193], [6.927, 0.86, 16.278], [3.12, 4.274, 8.413], [8.546, 5.795, 5.497], [7.643, 2.884, 12.662], [6.833, 9.203, 12.269], [1.636, 7.568, 6.215], [8.336, 7.151, 12.059], [5.764, 4.244, 8.388], [7.934, 4.446, 12.26], [4.848, 1.884, 11.498], [8.265, 1.59, 6.324], [5.113, 7.737, 8.587], [0.478, 6.653, 10.524], [4.614, 2.901, 10.266], [7.574, 10.161, 10.002], [0.289, 7.352, 5.289], [3.415, 0.221, 6.15], [9.813, 5.541, 10.715], [5.578, 8.466, 9.97], [9.588, 9.929, 8.153], [7.773, 2.859, 14.264], [5.238, 0.39, 11.021], [9.425, 9.761, 12.247], [7.849, 1.303, 7.903], [10.303, 8.498, 8.203], [2.657, 5.803, 8.463], [1.538, 5.931, 9.574], [7.112, 9.356, 7.521], [8.732, 4.411, 6.316], [4.313, 8.902, 7.7], [8.168, 8.371, 5.288], [0.929, 1.673, 9.372], [10.31, 0.816, 10.197], [10.465, 8.0, 9.738], [4.19, 2.051, 7.839], [7.878, 3.098, 5.823], [3.119, 10.206, 18.292], [8.559, 3.936, 16.984], [-0.327, 6.082, 19.924], [4.226, 8.458, 18.223], [-0.291, 4.394, 23.788], [6.722, 3.242, 19.198], [3.211, 4.394, 23.788], [-0.29, 9.643, 23.789], [8.462, 1.985, 21.779], [3.478, 0.588, 20.06], [-0.403, 6.623, 16.351], [6.71, 9.642, 23.788], [6.97, 10.161, 17.979], [3.045, 4.417, 17.517], [5.054, 7.201, 19.644], [3.212, 9.643, 23.788], [1.358, 7.228, 19.687], [4.961, 9.96, 21.969], [4.959, 1.987, 21.779], [8.462, 9.96, 21.968], [6.516, 8.676, 16.696], [5.036, 0.744, 18.01], [-0.336, 4.946, 18.015], [1.46, 8.492, 23.359], [3.207, 7.202, 23.726], [1.338, 0.81, 18.015], [8.462, 3.243, 23.361], [-0.793, 3.611, 19.36], [3.211, 5.828, 22.258], [6.713, 4.393, 23.789], [6.713, 7.201, 23.729], [3.212, 1.953, 23.735], [8.413, 7.512, 19.642], [1.46, 4.712, 21.97], [8.292, 6.245, 18.032], [-0.36, 8.569, 20.008], [8.462, 4.707, 21.966], [4.961, 3.242, 23.362], [8.462, 8.492, 23.36], [5.891, 3.502, 16.534], [-0.289, 7.201, 23.733], [3.212, 0.581, 22.263], [1.455, 7.238, 21.775], [3.22, 6.475, 20.18], [-0.288, 1.952, 23.734], [3.106, 0.258, 16.282], [6.779, 4.796, 17.9], [8.447, 2.141, 16.097], [1.463, 1.99, 21.78], [3.826, 3.37, 18.934], [8.51, 2.17, 19.737], [1.461, 3.244, 23.363], [6.774, 0.788, 20.034], [8.771, 8.949, 17.874], [-0.167, 10.1, 18.679], [4.962, 4.71, 21.97], [4.962, 7.236, 21.777], [5.024, 1.978, 19.683], [6.678, 8.577, 19.484], [-0.511, 0.771, 20.192], [6.718, 6.024, 20.064], [6.712, 0.578, 22.261], [-0.29, 5.83, 22.259], [6.645, 6.209, 15.881], [3.279, 2.96, 16.092], [6.711, 1.951, 23.731], [-0.288, 0.58, 22.262], [4.989, 5.89, 18.01], [6.713, 5.827, 22.259], [8.464, 7.235, 21.777], [4.961, 8.493, 23.358], [1.462, 9.964, 21.971], [4.982, 7.459, 16.442], [1.644, 8.636, 12.873], [1.635, 5.879, 18.183], [1.465, 1.86, 16.343], [1.502, 6.788, 15.786], [2.288, 10.161, 13.894], [3.457, 5.82, 15.777], [8.466, 8.424, 14.345], [-0.311, 1.53, 15.587], [8.7, 1.029, 18.023], [4.804, 0.516, 14.47], [6.165, 4.56, 14.608], [2.901, 4.677, 14.185], [1.094, 3.726, 17.13], [4.993, 1.643, 16.095], [8.228, 7.612, 16.155], [1.595, 8.854, 18.509], [3.88, 8.466, 15.134]]}, "run_times": ["melt and quench of 2 cells with the learned potential PET-MAD, 64 runs (162 atoms): 2,800 to 8,957 s each on 4 vCPUs (AMD EPYC, Intel Xeon).", "r²SCAN relaxation, 122 runs (162 atoms): 133 to 1,452 s each on 16 vCPUs (AMD EPYC, Intel Xeon).", "HSE06 single point, 2 runs (162 atoms): 422 to 810 s each on 16 vCPUs (AMD EPYC, Intel Xeon)."]}